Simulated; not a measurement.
{"formula": "Sr2MgRh4P3", "space_group": "P-4m2", "property": "optical response and colour of a metal", "method": {"name": "r²SCAN", "program": "dft", "known_error": "In our tests on 21 metals, its reflectance near 633 nm missed the measured one by 4 percentage points in the median, but by 19 to 28 in copper, TiN and AuAl₂, and in an earlier test by 38 in VN."}, "notes": ["The spectrum is that of independent particles, without local fields or spin–orbit coupling. The free electrons' damping isn't calculated, but taken as 0.1 eV. The transitions between bands are smeared by 0.1 eV, and their lifetimes, which would smooth peaks and dips, are left out.", "A reflectance is a flat surface's at normal incidence, and the colour is that of its mirror reflection in daylight. They and ε are means over polarisations. The film is free-standing and has that mean ε, and the sunlight is AM1.5G. The sphere is far smaller than the wavelength, and a value for a range is a mean over photon energy.", "The lowest plasmon is taken as the first energy at which ε₁ rises through zero with an ε₂ under 2, or under 5 if that zero is sharp. The strongest peak of energy loss can lie far higher. Over 8 eV ε₁ often grazes zero, so the plasmon can be many eV wide, and another zero could have counted. Its energy hasn't been tested against measurement."], "structure": {"cell": {"a": 4.113, "c": 10.217}, "sites": [["Sr", "2g", 0, 0.5, 0.2508], ["Mg", "1a", 0, 0, 0], ["Rh", "1c", 0.5, 0.5, 0.5], ["Rh", "1d", 0, 0, 0.5], ["Rh", "2g", 0, 0.5, 0.8549], ["P", "1b", 0.5, 0.5, 0], ["P", "2g", 0, 0.5, 0.6281]], "relaxed_in": "r²SCAN", "starting_structure": "a calculated one from the Alexandria database"}, "values": {"unscreened_plasma_energy_of_free_electrons_eV": 3.39, "least_unscreened_plasma_energy_over_polarisations_eV": 3.28, "polarisation_of_plasmon_and_onset": "none, as they are those of the mean ε", "lowest_plasmon_eV": 16.62, "interband_onset_eV": null, "reflectance_percent": {"450 nm": 47, "550 nm": 54, "633 nm": 51, "650 nm": 52}, "permittivity_at_633_nm": {"ε1": 0.71, "ε2": 15}, "interband_ε2": {"0.5 eV": 44, "0.75 eV": 39, "1 eV": 38, "1.25 eV": 26, "1.5 eV": 17, "2 eV": 15, "3 eV": 9.7, "5 eV": 5.1}, "colour_CIELAB": {"L*": 78, "a*": -4, "b*": 6, "C*": 7}, "sunlight_absorbed_by_an_opaque_piece_percent": 45, "daylight_through_a_10_nm_film_percent": 29, "width_of_hyperbolic_range_eV": 0.0, "absorption_of_a_small_sphere_in_water_um2_per_um3": {"400 to 700 nm": 20, "700 to 1350 nm": 5.8}, "mean_interband_ε2_from_800_to_2500_nm": 32}, "ground_state": {"method": "r²SCAN", "program": "dft", "energy_above_hull_meV_per_atom": 101, "magnetic_order": "none"}, "notes_on_the_results": {"notes": ["The free electrons' plasma energy is 3.39 eV (3.3 across c and 3.6 along c). The mean ε₁ first rises through zero at 0.66 eV, but with an ε₂ of 42 that is too damped to count as a plasmon. The lowest zero that is sharp, or has little loss, is the plasmon at 16.62 eV.", "The mean ε₂ of the transitions between bands is already over 1 at 0.3 eV, the lowest energy that is looked at, so no onset is given. A clear window, in which it stays under 1 just above the plasmon, is looked for only where the plasmon lies under 5 eV.", "At 633 nm, by axis, ε is 5.4 + 16i across c and −8.6 + 15i along c. Depending on the polarisation, it reflects 45% across c and 63% along c, a contrast of 17 points by the unrounded values.", "The absorption of a small sphere of it in water has no strong, clear peak between 0.5 and 5 eV, but rises to 52 μm² per μm³ by 5 eV. The sphere's plasmon needs ε₁ near −3.5 and a small ε₂.", "From 0.82 eV to 3.17 eV, ε₁ is negative for one polarisation and positive for another, and that is the widest of several such stretches. But to count as hyperbolic it has to be larger in size than ε₂ in both, and no such range is 0.05 eV wide. Within that stretch it comes nearest at 1.68 eV, where ε is 6.8 + 15i across c and −14 + 17i along c."]}, "run_times": {"this_property": ["r²SCAN single point with independent-particle optics (10 atoms, 384 k-points, 192-point k-mesh for the optics, 141 bands, k·p interpolation between the k-points): 2.2 min on 4 vCPUs (Intel Xeon)."]}}